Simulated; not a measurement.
{"formula": "MnNb4O12", "space_group": "P1", "property": "magnetic ground state among collinear orders", "method": {"name": "r²SCAN+U (U = 1.7 eV on Mn)", "program": "dft", "known_error": "On oxides and halides with a U in our tests, it told rightly whether a magnet has a net moment or is an antiferromagnet in 158 of 184, missed measured ordered moments by 0.3 μB on average, and gave an order to 10 of 11 that really have none. Its competing phases and elements may have used any of our builds. Put on one zero, their energies agreed within 0.13 meV per atom in nine of ten, but about one magnetic run in fifty ended in another state."}, "notes": ["The moments are spins alone, and a site's is that within a sphere whose radius is about 0.4 of its atom's shortest bond.", "In our tests on oxides, the gap in r²SCAN with a U missed measured ones by 0.5 eV on average, and was about as often too wide as too narrow."], "caution": "Some of these results are doubtful; see the notes after them.", "structure": {"cell": {"a": 5.067, "b": 5.544, "c": 7.592, "alpha": 83.86, "beta": 88.9, "gamma": 89.72}, "sites": [["Mn", "1a", 0.0003, -0.001, 0.0002], ["Nb", "1a", 0.0119, 0.6032, 0.7944], ["Nb", "1a", 0.4707, 0.1175, 0.2945], ["Nb", "1a", 0.5098, 0.1384, 0.7801], ["Nb", "1a", 0.9732, 0.6076, 0.3171], ["O", "1a", 0.1029, 0.6827, 0.0587], ["O", "1a", 0.1865, 0.9547, 0.7784], ["O", "1a", 0.1899, 0.3416, 0.3588], ["O", "1a", 0.2998, 0.8417, 0.3687], ["O", "1a", 0.3232, 0.138, 0.055], ["O", "1a", 0.3353, 0.4616, 0.7553], ["O", "1a", 0.6047, 0.1281, 0.5534], ["O", "1a", 0.6851, 0.4496, 0.2565], ["O", "1a", 0.7236, 0.8578, 0.8804], ["O", "1a", 0.8155, 0.9711, 0.2159], ["O", "1a", 0.8363, 0.3024, 0.8892], ["O", "1a", 0.8769, 0.6437, 0.5706]], "relaxed_in": "r²SCAN+U (U = 1.7 eV on Mn)", "starting_structure": "a calculated one from the Materials Project"}, "values": {"magnetic_order": "antiferromagnetic", "kind_of_order_is_decided_in_this_method": true, "net_moment_μB_per_formula_unit": 0.0, "site_moments_μB": {"Mn": [2.54, -2.54]}, "list_of_orders": [{"order": "the ground state's order (spins opposed in all of the Mn–Mn pairs at 5.07 Å, all at 5.54 Å and all at 7.59 Å)", "energy_meV_per_magnetic_atom": -1.6}, {"order": "spins opposed in all of the Mn–Mn pairs at 5.07 Å, all at 5.54 Å and none at 7.59 Å", "energy_meV_per_magnetic_atom": -1.6}, {"order": "spins opposed in all of the Mn–Mn pairs at 5.07 Å, none at 5.54 Å and all at 7.59 Å", "energy_meV_per_magnetic_atom": -1.2}, {"order": "spins opposed in all of the Mn–Mn pairs at 5.07 Å, none at 5.54 Å and none at 7.59 Å", "energy_meV_per_magnetic_atom": -1.2}, {"order": "parallel spins", "energy_meV_per_magnetic_atom": 0}]}, "ground_state": {"method": "r²SCAN+U", "program": "dft", "energy_above_hull_meV_per_atom": 53}, "notes_on_the_results": {"notes": ["By their coarse meshes of k-points, the list's energies can be several meV off.", "Spins are opposed in all of the Mn–Mn pairs at 5.07 Å and in all at 5.54 Å. The spins form alternating (111) layers, 3.5 Å apart.", "This is the lowest state found from nine collinear starts. The list's distances and energies, per Mn, are from rougher runs with fewer k-points, on the structure relaxed from parallel spins. With the full k-points, and relaxed only where that promised a gain, this state lies 1.6 meV per Mn below parallel spins. Relaxing this order promised next to no gain, so its structure is the one to which the parallel start relaxed. The list leaves out further states, from −0.6 up."]}}